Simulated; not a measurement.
{"formula": "BaAgBr3", "space_group": "C2/m", "property": "relaxed structure and formation energy", "method": {"name": "r²SCAN+rVV10", "program": "dft"}, "notes": ["A learned potential took the relaxation's first steps, and DFT finished it. No distortion of lower symmetry was looked for, except any that an order of spins or orbitals brings, so the crystal may be unstable against one.", "The hull is built from a list of measured and predicted phases of these elements, in the same method. Most of those were relaxed by a learned potential and then loosely by DFT, which in a few left the potential's cell as it was.", "In our tests the cohesive energies of 22 transition metals missed by 0.4 eV per atom on average, and a compound carries its elements' errors in proportion.", "A label such as Br1 counts that element's sites, in the structure's order.", "Our list of phases has no other structure of this formula, so none was compared.", "r²SCAN+rVV10 puts Cu's and Ag's filled d levels too high, so such a compound's gap is typically 1 to 2 eV too narrow, and can close."], "structure": {"cell": {"a": 14.095, "b": 9.887, "c": 4.719, "beta": 88.83}, "sites": [["Ag", "4g", 0, 0.2018, 0], ["Ba", "4i", 0.2601, 0, 0.2315], ["Br", "4i", 0.1047, 0, 0.7381], ["Br", "8j", 0.1444, 0.3076, 0.2699]], "relaxed_in": "r²SCAN+rVV10", "before_relaxation": {"source": "a calculated one from the Alexandria database", "space_group": "C2/m", "cell": {"a": 14.582, "b": 9.981, "c": 4.856, "beta": 90.63}, "sites": [["Ag", "4g", 0, 0.2008, 0], ["Ba", "4i", 0.256, 0, 0.2447], ["Br", "4i", 0.1046, 0, 0.7428], ["Br", "8j", 0.1471, 0.3092, 0.2477]]}}, "values": {"formation_energy_eV_per_atom": -1.649, "energy_above_hull_meV_per_atom": 59, "cohesive_energy_eV_per_atom": 3.62, "band_gap_eV": 3.27, "gap_is_direct": true, "least_direct_gap_eV": 3.27, "density_g_per_cm3": 4.9, "volume_Å3_per_atom": 32.87, "magnetic_order": "none", "dimensions_of_bonding": 3, "is_polar": false, "nearest_neighbours_Å": {"Ag–Br": 2.64, "Ba–Br": 3.21}, "neighbours": {"Ag": "4 Br (2 at 2.64 and 2 at 2.76 Å) [AgBr₄, with angles of 87, 95, 119 and 133°]", "Ba": "8 Br at 3.21 to 3.45 Å", "Br1": "2 Ag at 2.76 Å (93° apart) and 2 Ba at 3.21 and 3.23 Å", "Br2": "1 Ag at 2.64 Å and 3 Ba (1 at 3.30, 1 at 3.33 and 1 at 3.45 Å)"}, "shortest_distances_of_other_pairs_Å": {"Ag–Ag": 3.99}, "lowest_mixture_of_other_formulas": [{"formula": "BaBr2", "space_group": "Pnma", "share_of_atoms": 0.6, "formation_energy_eV_per_atom": -2.556, "structure_is_from": "the Materials Project"}, {"formula": "AgBr", "space_group": "Fm-3m", "share_of_atoms": 0.4, "formation_energy_eV_per_atom": -0.436, "structure_is_from": "the Materials Project"}], "energy_above_that_mixture_meV_per_atom": 59}, "notes_on_the_results": {"notes": ["Through its 4 Br, Ag shares edges with 1 Ag and 2 Ba, and corners with 6 Ba. Through its 8 Br, Ba shares faces with 2 Ba, edges with 2 Ag and 4 Ba, and corners with 6 Ag.", "The formation energy is relative to fcc Ag, bcc Ba and solid Br₂.", "No moments survive from a start with parallel spins.", "The band gap is direct, at Γ."], "on_the_method": {"known_error": "On compounds with a large volume per atom in our tests, it missed measured formation enthalpies by 0.06 eV per atom and volumes by 1.7% on average. Its competing phases and elements may have used any of our builds. Put on one zero, their energies agreed within 0.13 meV per atom in nine of ten, but about one magnetic run in fifty ended in another state."}}, "run_times": {"relaxation_and_ground_state": ["The learned potential PET-MAD, first guess at the structure, which DFT may not use (10 atoms): 15 s on 4 vCPUs (AMD EPYC).", "r²SCAN+rVV10 single point (10 atoms, 32 k-points, spin-polarised): 24 s on 4 vCPUs (Intel Xeon).", "r²SCAN+rVV10 single point (10 atoms, 120 k-points): 7 s on 16 vCPUs (Intel Xeon).", "r²SCAN+rVV10 relaxation (10 atoms, 32 k-points, 5 steps): 9 s on 16 vCPUs (Intel Xeon).", "r²SCAN+rVV10 single point with band energies (10 atoms, 32 k-points, bands at 78 k-points): 6 s on 16 vCPUs (AMD EPYC).", "r²SCAN+rVV10 single point with band energies (10 atoms, 32 k-points, bands at 5 k-points): 9 s on 4 vCPUs (Intel Xeon).", "Together these used 9.1 vCPU-minutes."]}}